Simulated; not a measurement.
{"formula": "Sc5Ir2Ga5", "space_group": "Immm", "property": "Mössbauer parameters", "of": {"nucleus": "193Ir"}, "method": {"name": "r²SCAN", "program": "dft", "known_error": "These runs use's own PAW data, which differ from the ground state's."}, "notes": ["Spin–orbit coupling is left out, which can move the gradients at and beside Ir. In our tests it moved some heavy elements' by next to nothing, and Bi's in Bi₂Se₃ by over half."], "values": {"sites": {"Ir": {"isomer_shift_mm_per_s": 0.67, "quadrupole_splitting_mm_per_s": -2.79, "Vzz_1e21_V_per_m2": -18.1, "asymmetry": 0.12, "Vzz_axis": "along a"}}}, "structure": {"cell": {"a": 4.406, "b": 8.71, "c": 11.279}, "sites": [["Sc", "2a", 0, 0, 0], ["Sc", "8l", 0, 0.3125, 0.1475], ["Ir", "4j", 0.5, 0, 0.1568], ["Ga", "2c", 0.5, 0.5, 0], ["Ga", "4h", 0, 0.2901, 0.5], ["Ga", "4i", 0, 0, 0.2605]], "relaxed_in": "r²SCAN", "starting_structure": "a calculated one from the Alexandria database"}, "ground_state": {"method": "r²SCAN", "program": "dft", "energy_above_hull_meV_per_atom": 36, "magnetic_order": "none"}, "notes_on_the_results": {"notes": ["The parameters are for atoms at rest. Velocities are for the γ ray of 73 keV. The splitting has the sign of eQVzz, for the ground level's tabulated quadrupole moment Q of +751 mb (Stone, IAEA, INDC(NDS)-0833, 2021).", "By Löwdin's projections in the DFT code, Ir's d orbitals hold 8.08 electrons, and dxy + dx²−y² − (dxz + dyz)/2 − dz² is −0.04, with z along the axis of Vzz. These counts move charge from anions to cations, so they compare only between sites with like neighbours, and to about 0.03 electron. A positive imbalance makes Vzz more positive, but uneven p orbitals, which aren't counted, often outweigh it.", "The isomer shift is against Ir metal, from the density at the nucleus by a straight line that is fitted to the measured shifts of 7 sites. So few sites make the known error itself unsure, and five of them are complex ions, which we calculated in salts of our own choice."]}, "run_times": {"this_property": ["r²SCAN single point with electric field gradients (12 atoms, 864 k-points): 56 s on 4 vCPUs (Intel Xeon).", "r²SCAN single point with electric field gradients on a coarser k-mesh as a check (12 atoms, 432 k-points): 33 s on 4 vCPUs (Intel Xeon).", "r²SCAN single point (12 atoms, 432 k-points): 14 s on 16 vCPUs (AMD EPYC).", "Together these used 9.7 vCPU-minutes."]}}